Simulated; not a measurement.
{"formula": "Na4Cr3VO8", "space_group": "R-3m", "property": "magnetic ground state among collinear orders", "method": {"name": "r²SCAN+U (U = 1 eV on Cr and 1 eV on V)", "program": "dft", "known_error": "On oxides and halides with a U in our tests, it told rightly whether a magnet has a net moment or is an antiferromagnet in 158 of 184, missed measured ordered moments by 0.3 μB on average, and gave an order to 10 of 11 that really have none. Its competing phases and elements may have used any of our builds. Put on one zero, their energies agreed within 0.13 meV per atom in nine of ten, but about one magnetic run in fifty ended in another state."}, "notes": ["The moments are spins alone, and a site's is that within a sphere whose radius is about 0.4 of its atom's shortest bond.", "In our tests on oxides, the gap in r²SCAN with a U missed measured ones by 0.5 eV on average, and was about as often too wide as too narrow."], "caution": "Some of these results are doubtful; see the notes after them.", "values": {"magnetic_order": "antiferromagnetic", "kind_of_order_is_decided_in_this_method": false, "net_moment_μB_per_formula_unit": 0.0, "site_moments_μB": {"Cr": [2.45, -2.45], "V": [1.53, -1.53]}, "list_of_orders": [{"order": "the ground state's order (spins opposed in 2/3 of the Cr–Cr pairs at 3.00 Å, 2/3 of the Cr–V pairs at 3.00 Å, 1/3 of the Cr–Cr pairs at 5.20 Å and 1/3 at 5.56 Å)", "energy_meV_per_magnetic_atom": -16.2}, {"order": "spins opposed in none of the Cr–Cr pairs at 3.00 Å, all of the Cr–V pairs at 3.00 Å, none of the Cr–Cr pairs at 5.20 Å and all at 5.56 Å", "energy_meV_per_magnetic_atom": -15.0}, {"order": "Cr opposed to V (spins opposed in none of the Cr–Cr pairs at 3.00 Å, all of the Cr–V pairs at 3.00 Å, none of the Cr–Cr pairs at 5.20 Å and none at 5.56 Å)", "energy_meV_per_magnetic_atom": -14.9}, {"order": "parallel spins", "energy_meV_per_magnetic_atom": 0}]}, "structure": {"cell": {"a": 5.973, "c": 15.919}, "sites": [["Na", "3a", 0, 0, 0], ["Na", "9e", 0.5, 0, 0], ["Cr", "9d", 0.5, 0, 0.5], ["V", "3b", 0, 0, 0.5], ["O", "6c", 0, 0, 0.2328], ["O", "18h", 0.1654, 0.8346, 0.0999]], "relaxed_in": "r²SCAN+U (U = 1 eV on Cr and 1 eV on V)", "starting_structure": "a calculated one from the Alexandria database"}, "ground_state": {"method": "r²SCAN+U", "program": "dft", "energy_above_hull_meV_per_atom": 5}, "notes_on_the_results": {"notes": ["By their coarse meshes of k-points, the list's energies can be several meV off.", "The magnetic order is undecided, since the lowest states are too close to rank with confidence. One of them has a net moment of 7.0 μB per formula unit, and the values are for another. Spins are opposed in 2/3 of the Cr–Cr pairs at 2.99 Å and in 2/3 of the Cr–V pairs at 2.99 Å. The spins form (110) layers 1.5 Å apart, two up and two down.", "This is the lowest state found from ten collinear starts. The list's distances and energies, per Cr or V atom, are from rougher runs with fewer k-points, on the structure relaxed from parallel spins. With the two compared states relaxed and with the full k-points, this state lies 22 meV per Cr or V atom below parallel spins. The list leaves out further states, from −14.6 up.", "This order drops a symmetry axis through the V ions, whose partly filled d level can then take a filling of its orbitals that parallel spins may have missed. So its difference from parallel spins may not be a coupling of the spins, and the order is in doubt.", "In its magnetic order, a distortion strains the crystal by up to 0.3% and shifts atoms by up to 0.01 Å, which is averaged out in the structure that is given.", "The electrons with a U may settle in several states, and this is the lowest that a search found in this cell. A run that starts from free atoms' orbitals, with high parallel spins, ends instead in a metal. That lies 24 meV per atom above the lowest state that a search of the orbitals finds, with both on a starting guess that a learned potential had relaxed and DFT hadn't."]}}